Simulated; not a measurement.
{"formula": "V4InGaN2", "space_group": "P-6m2", "property": "magnetic ground state among collinear orders", "method": {"name": "r²SCAN", "program": "dft", "known_error": "On metals of V to Ni other than oxides and halides in our tests, it told rightly whether a magnet has a net moment or is an antiferromagnet in 82 of 96, made strong magnets' net moments 14% too large on average, and gave moments to 13 of 22 that have no magnetic order. Its competing phases and elements may have used any of our builds. Put on one zero, their energies agreed within 0.13 meV per atom in nine of ten, but about one magnetic run in fifty ended in another state."}, "notes": ["The moments are spins alone, and a site's is that within a sphere whose radius is about 0.4 of its atom's shortest bond.", "A label such as V1 counts that element's sites, in the structure's order.", "Plain r²SCAN's moments in the antiferromagnetic metals that we tested were about right where the measured ones are large, but 1 to 2 μB too high where those are about 2 μB or less. Plain r²SCAN also gives moments, small or large, to many metals that have no magnetic order."], "caution": "Some of these results are doubtful; see the notes after them.", "structure": {"cell": {"a": 3.012, "c": 12.899}, "sites": [["V", "2g", 0, 0, 0.3395], ["V", "2h", "1/3", "2/3", 0.182], ["In", "1a", 0, 0, 0], ["Ga", "1d", "1/3", "2/3", 0.5], ["N", "2i", "2/3", "1/3", 0.2592]], "relaxed_in": "r²SCAN", "starting_structure": "a calculated one from the Open Quantum Materials Database"}, "values": {"magnetic_order": "antiferromagnetic", "kind_of_order_is_decided_in_this_method": false, "net_moment_μB_per_formula_unit": 0.0, "site_moments_μB": {"V1": [0.89, -0.89], "V2": [0.98, -0.98], "In": [0.04, -0.04]}, "list_of_orders": [{"order": "the ground state's order (spins opposed in all of the V1–V2 pairs at 2.69 Å, none of the V2–V2 pairs at 3.00 Å, all of the V1–V2 pairs at 4.03 Å, all of the V1–V1 pairs at 4.17 Å and none of the V2–V2 pairs at 4.70 Å)", "energy_meV_per_magnetic_atom": -0.5}, {"order": "spins opposed in all of the V1–V2 pairs at 2.69 Å, none of the V2–V2 pairs at 3.00 Å, all of the V1–V2 pairs at 4.03 Å, none of the V1–V1 pairs at 4.17 Å and none of the V2–V2 pairs at 4.70 Å", "energy_meV_per_magnetic_atom": 0}, {"order": "spins opposed in all of the V1–V2 pairs at 2.69 Å, none of the V2–V2 pairs at 3.00 Å, all of the V1–V2 pairs at 4.03 Å, all of the V1–V1 pairs at 4.17 Å and all of the V2–V2 pairs at 4.70 Å", "energy_meV_per_magnetic_atom": 2.5}]}, "ground_state": {"method": "r²SCAN", "program": "dft", "energy_above_hull_meV_per_atom": 65}, "notes_on_the_results": {"notes": ["By their coarse meshes of k-points, the list's energies can be several meV off.", "The magnetic order is undecided, since the lowest states are too close to rank with confidence. One of them has a net moment of 0.5 μB per formula unit, and the values are for another. Spins are opposed in all of the V1–V2 pairs at 2.67 Å and in none of the V1–V1 pairs at 3.01 Å. The pairs that N bridges at over 140° are V–N–V at 4.03 Å (179°), all opposed.", "This is the lowest state found from 17 collinear starts. The list's distances and energies, per V, are from rougher runs with fewer k-points, on the structure relaxed from parallel spins. With the two compared states relaxed and with the full k-points, this state lies 2.4 meV per V below the state that parallel spins led to. Some spins of a parallel start turned over by themselves, so there is no relaxed parallel state to compare with. The list leaves out further states, from +3.9 up."]}}